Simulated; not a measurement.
{"formula": "TaMo2Si6", "space_group": "C222", "property": "plasma frequency and Fermi velocity", "method": {"name": "r²SCAN", "program": "The DFT code and BoltzTraP2 26.3.1", "known_error": "In our tests on 28 metals, its plasma frequencies missed the measured ones by 13% in the median and were mostly too high, most of all in the magnets Fe and FeSn, at 1.7 and 2.6 times the measured."}, "notes": ["BoltzTraP2 interpolated the bands from 285 irreducible k-points. The sums over the Fermi surface are at 300 K, without spin–orbit coupling. The plasma frequency is Drude's, unscreened. All electrons are taken to have one mean free path λ, which isn't calculated. Correlations that make electrons heavier are left out."], "values": {"plasma_frequency_eV": 2.65, "rms_fermi_velocity_1e5_m_per_s": 3.87, "resistivity_times_mean_free_path_1e-16_ohm_m2": 28.4, "lowest_plasma_frequency_eV": 1.98, "highest_plasma_frequency_eV": 3.6, "resistivity_times_mean_free_path_along_best_axis_1e-16_ohm_m2": 15.1, "resistivity_times_mean_free_path_along_worst_axis_1e-16_ohm_m2": 55.7}, "structure": {"cell": {"a": 4.678, "b": 8.047, "c": 6.533}, "sites": [["Ta", "2a", 0, 0, 0], ["Mo", "4k", 0.25, 0.25, 0.6652], ["Si", "4g", 0, 0.3374, 0], ["Si", "8l", 0.2415, 0.418, 0.3348]], "relaxed_in": "r²SCAN", "starting_structure": "a calculated one from the Alexandria database"}, "ground_state": {"method": "r²SCAN", "program": "dft", "energy_above_hull_meV_per_atom": 39, "magnetic_order": "none"}, "notes_on_the_results": {"notes": ["The plasma frequency is 3.60 eV along c, 2.06 along b and 1.98 along a, with a root mean square of 2.65. On their own k-mesh, these sums have 0.25 states per eV and atom at the Fermi level.", "The resistivity times λ is 15.1 × 10⁻¹⁶ Ω m² along c, 47.1 along b and 55.7 along a, with a harmonic mean of 28.4."]}, "run_times": {"this_property": ["r²SCAN single point with band energies (9 atoms, 360 k-points, bands at 111 k-points): 22 s on 4 vCPUs (AMD EPYC).", "r²SCAN single point with band energies, 2 runs (9 atoms, 360 k-points): 11 s (bands at 285 k-points) and 12 s (bands at 320 k-points) on 16 vCPUs (AMD EPYC).", "BoltzTraP2, band interpolation and Boltzmann transport, 2 runs (9 atoms, 3 bands): 3 s (111 irreducible k-points) and 4 s (285 irreducible k-points) on 4 vCPUs (AMD EPYC).", "Together these used 8.1 vCPU-minutes."]}}